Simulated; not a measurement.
{"formula": "BaNiAs", "space_group": "P2_13", "property": "electric field gradients and quadrupole couplings", "method": {"name": "r²SCAN", "program": "our DFT code", "known_error": "In our tests on 74 crystals, 83 quadrupole couplings of various elements lay typically 10% from the measured ones, and within 25% four times in five, though small ones can be far off."}, "notes": ["The gradients are for atoms at rest. Vzz is the tensor's principal value of largest size. A coupling is the size of eQVzz/h, for the isotope's tabulated quadrupole moment Q (Stone, IAEA, INDC(NDS)-0833, 2021).", "The gradient at Ni is less sure than the known error says. In our repeats of gradients over 0.3 × 10²¹ V/m² that passed our other checks, our DFT code's and VASP's sizes differed by over a quarter at 17 of 48 sites of Ni and 12 of 44 of Ir, against 4% of all others."], "caution": "Some of these results are doubtful; see the notes after them.", "values": {"sites": {"Ba": {"Vzz_1e21_V_per_m2": -5.41, "asymmetry": 0.0, "isotope": "137Ba", "quadrupole_coupling_size_MHz": 30.9, "highest_NQR_line_MHz": 15.4}, "Ni": {"Vzz_1e21_V_per_m2": 2.08, "asymmetry": 0.0, "isotope": "61Ni", "quadrupole_coupling_size_MHz": 8.14, "highest_NQR_line_MHz": 4.07}, "As": {"Vzz_1e21_V_per_m2": -0.17, "asymmetry": 0.0, "Vzz_axis": "along ⟨111⟩", "isotope": "75As", "quadrupole_coupling_size_MHz": 1.26, "highest_NQR_line_MHz": 0.629}}}, "structure": {"cell": {"a": 6.534}, "sites": [["Ba", "4a", 0.1272, 0.1272, 0.1272], ["Ni", "4a", 0.3988, 0.3988, 0.3988], ["As", "4a", 0.8404, 0.8404, 0.8404]], "relaxed_in": "r²SCAN", "starting_structure": "a calculated one from the Alexandria database"}, "ground_state": {"method": "r²SCAN", "program": "our DFT code", "energy_above_hull_meV_per_atom": 45, "magnetic_order": "none"}, "notes_on_the_results": {"notes": ["Among the atoms of As, Vzz lies along 4 different directions.", "By Löwdin's projections, As's p orbital along the axis of Vzz holds 1.29 electrons, and the two across it 1.30 each on average. These counts move charge from anions to cations, so they compare only between sites with like neighbours, and to about 0.03 electron. In our tests an imbalance of under 0.2 electron followed the gradient poorly.", "At Ba and Ni, a coarser mesh of k-points may change the gradient by up to a quarter, or by 0.04 × 10²¹ V/m² where it is small."]}, "run_times": {"this_property": ["Our DFT code, r²SCAN single point with electric field gradients, 2 runs (12 atoms): 51 s (686 k-points) and 51 s (432 k-points) on 4 vCPUs (AMD EPYC).", "Our DFT code, r²SCAN single point (12 atoms, 432 k-points): 53 s on 4 vCPUs (AMD EPYC).", "Together these used 10 vCPU-minutes."]}}